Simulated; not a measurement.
{"formula": "CaCN2", "space_group": "R-3m", "property": "point defect", "of": {"defect": "P on N's site"}, "method": {"name": "HSE06 supercell at one k-point, with the atoms held where r²SCAN left them after a search in PBEsol, and corrected for its size", "program": "VASP 6.6.1, with our DFT code for the band gap and the permittivities, and pydefect 0.10.1 for the correction", "known_error": "This sort of defect wasn't checked systematically, but donors' levels deeper than 0.1 eV were 0.3 eV from measured ones on average, and anion vacancies' 0.5 eV; it binds localised holes less deeply than our study in r²SCAN, by up to 2 eV in the widest gaps."}, "notes": ["Charges from +2 to −4 were calculated, in a supercell of 64 atoms whose images lie 9.8 Å apart. There, at one mean-value k-point, away from Γ, VASP relaxed 20 defect structures with PBEsol, and then, with r²SCAN, the best at each charge that the defect held. A relaxation stops, often at its first step in the second functional, once it is predicted to gain under 4 meV more in the first or 8 meV in the second, and that gain is counted. One that runs out of steps may have up to 50 meV left. The size correction (after Kumagai and Oba) uses a static permittivity of 6.1 to 10.3 by axis.", "An electron that might trap itself beside it wasn't sought.", "The remaining notes are on the crystal's structure and ground state.", "The gap in r²SCAN is typically 20 to 30% too narrow, by our tests."], "caution": "Some of these results are doubtful; see the notes after them.", "structure": {"cell": {"a": 3.683, "c": 14.795}, "sites": [["Ca", "3a", 0, 0, 0], ["C", "3b", 0, 0, 0.5], ["N", "6c", 0, 0, 0.417]], "relaxed_in": "r²SCAN", "starting_structure": "a measured one from the Crystallography Open Database"}, "values": {"stable_charges": null, "transition_levels": null}, "ground_state": {"method": "r²SCAN", "program": "our DFT code", "energy_above_hull_meV_per_atom": 0, "magnetic_order": "none"}, "notes_on_the_results": {"notes": ["VASP then ran HSE06 on seven of the defect's structures and on the perfect cell, with the atoms held. Those are the states that were stable in r²SCAN or might become so, and the hybrid hasn't tested any other charge. The valence-band top is the perfect cell's highest level, moved by r²SCAN's step from its k-point to the true top, and the gap of 4.8 eV is HSE06's by our DFT code.", "Its levels in HSE06 aren't settled, since the study in r²SCAN, with self-interaction taken out, traps a hole on it, and the hybrid binds it less than that study does, and by under 0.6 eV if at all, on a structure from that study.", "Counting from the valence-band top, the study from r²SCAN's energies, in the same gap, has (+1/0) at 0.89 eV; (0/−2) at 4.40 eV; (−2/−4) at 4.78 eV. That study's energy at a charge of +1 isn't plain r²SCAN's, whose self-interaction tends to spread a carrier. The trapped hole's energy is taken from its orbital, as calculated in the same structure without that carrier. Not all of that study's levels are settled.", "These further numbers aren't settled. By HSE06's own states, at +1, 0, −1, −2, −3 and −4, (+1/0) lies 0.42 eV above the valence-band top, (0/−1) lies 0.30 eV below the conduction-band bottom and (−1/−2) lies 0.26 eV below the conduction-band bottom."]}, "run_times": {"this_property": ["Our DFT code, r²SCAN single point (4 atoms, 196 k-points): 3 s on 4 vCPUs (AMD EPYC).", "Our DFT code, HSE06 single point with band energies (4 atoms, 108 k-points, bands at 3 k-points): 8 s on 16 vCPUs (AMD EPYC).", "Our DFT code, r²SCAN single point with band energies (4 atoms, 320 k-points, bands at 4 k-points): 5 s on 4 vCPUs (AMD EPYC).", "Our DFT code, r²SCAN DFPT Γ-point phonons, permittivity and Born charges with their ground state (4 atoms, 196 k-points, further k-points of its own for the field's response): 13 s on 4 vCPUs (AMD EPYC).", "pydefect, finite-size charge corrections, 35 runs: 2 to 9 s each on 4 vCPUs, summing to 1.8 min.", "Its runs, timed or not, include those on the perfect crystal, and the semilocal search for the defect's structures."]}}